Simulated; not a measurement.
{"formula": "NaLiNi(PO4)F", "space_group": "P2_1/c", "property": "infrared spectrum", "method": {"name": "r²SCAN+U (U = 2.4 eV on Ni), from the harmonic vibrations at Γ and the Born charges, with those charges from Berry phases, and with the electronic permittivity in HSE06", "program": "dft", "known_error": "In our tests of r²SCAN on 200 measured infrared and Raman lines of 41 crystals, half of the frequencies were within 1.6% and nine in ten within 7%, soft ones worst, but no intensity was compared with a measurement; none of those tests was on a magnet."}, "notes": ["In our tests HSE06's electronic permittivity was 5% below the measured one in MnO, and 7 to 25% below PBEsol+U's in four oxides.", "By symmetry, the optical modes are 27Ag + 27Bg, seen in Raman spectra alone; and 26Au + 25Bu, seen in infrared spectra alone.", "Only a few kinds of bond are examined in naming a mode's motion, so it may also stretch others.", "The lines are at their harmonic, transverse frequencies. Stability away from Γ wasn't calculated. Intensities are areas, averaged over directions and for a mole of the formula as it's written. A relative one has the largest as 100, and is null where symmetry forbids the line. Brackets give the direction of the field that is absorbed. Only the main shares of the kinetic energy are given.", "The remaining notes are on the crystal's structure and ground state.", "In our tests on oxides of divalent Mn or Ni, the gap in r²SCAN with a U was mostly too narrow, by up to 1.8 eV.", "r²SCAN+U can choose the wrong magnetic order, or give one to a crystal that really has none."], "caution": "Some of these results are doubtful; see the notes after them.", "structure": {"cell": {"a": 6.782, "b": 11.174, "c": 5.011, "beta": 89.68}, "sites": [["Na", "4e", 0.0123, 0.1658, 0.2466], ["Li", "4e", 0.2386, 0.08, 0.7347], ["Ni", "4e", 0.4799, 0.1722, 0.266], ["P", "4e", 0.2561, 0.5817, 0.7263], ["O", "4e", 0.0433, 0.6244, 0.7633], ["O", "4e", 0.2826, 0.0417, 0.359], ["O", "4e", 0.3043, 0.5731, 0.4239], ["O", "4e", 0.3968, 0.6714, 0.8637], ["F", "4e", 0.29, 0.2118, 0.9622]], "relaxed_in": "r²SCAN+U (U = 2.4 eV on Ni)", "starting_structure": "a measured one from the Crystallography Open Database"}, "values": {"infrared_active_lines": 51, "strongest_line_cm-1": 999, "its_intensity_km_per_mol": 699, "total_intensity_km_per_mol": 4389, "highest_polar_longitudinal_frequency_cm-1": 1167, "lines": [{"frequency_cm-1": 69, "symmetry": "Bg", "relative_intensity": null, "raman_active": true, "kinetic_energy": "O 65%, Na 19%", "motion": "turns PO₄ groups"}, {"frequency_cm-1": 90, "symmetry": "Ag", "relative_intensity": null, "raman_active": true, "kinetic_energy": "O 30%, Ni 25%, Na 19%"}, {"frequency_cm-1": 97, "symmetry": "Au (∥ b)", "relative_intensity": 0, "raman_active": false, "kinetic_energy": "O 32%, Na 29%, Ni 22%"}, {"frequency_cm-1": 110, "symmetry": "Ag", "relative_intensity": null, "raman_active": true, "kinetic_energy": "Ni 37%, O 30%"}, {"frequency_cm-1": 115, "symmetry": "Bg", "relative_intensity": null, "raman_active": true, "kinetic_energy": "Na 56%, O 20%"}, {"frequency_cm-1": 119, "symmetry": "Au (∥ b)", "relative_intensity": 0, "raman_active": false, "kinetic_energy": "O 53%, P 21%", "motion": "shifts PO₄ groups"}, {"frequency_cm-1": 129, "symmetry": "Ag", "relative_intensity": null, "raman_active": true, "kinetic_energy": "Na 79%"}, {"frequency_cm-1": 131, "symmetry": "Bu (⊥ b)", "relative_intensity": 4, "raman_active": false, "kinetic_energy": "O 51%, Na 28%"}, {"frequency_cm-1": 131, "symmetry": "Bu (⊥ b)", "relative_intensity": 6, "raman_active": false, "kinetic_energy": "Na 60%, O 27%"}, {"frequency_cm-1": 139, "symmetry": "Bg", "relative_intensity": null, "raman_active": true, "kinetic_energy": "O 59%, Ni 20%"}, {"frequency_cm-1": 142, "symmetry": "Ag", "relative_intensity": null, "raman_active": true, "kinetic_energy": "O 58%, Na 28%"}, {"frequency_cm-1": 147, "symmetry": "Au (∥ b)", "relative_intensity": 1, "raman_active": false, "kinetic_energy": "O 55%, Na 26%"}, {"frequency_cm-1": 161, "symmetry": "Au (∥ b)", "relative_intensity": 2, "raman_active": false, "kinetic_energy": "Na 58%, O 30%"}, {"frequency_cm-1": 163, "symmetry": "Ag", "relative_intensity": null, "raman_active": true, "kinetic_energy": "O 50%, Ni 17%"}, {"frequency_cm-1": 164, "symmetry": "Bg", "relative_intensity": null, "raman_active": true, "kinetic_energy": "Na 58%, O 28%"}, {"frequency_cm-1": 167, "symmetry": "Bu (⊥ b)", "relative_intensity": 7, "raman_active": false, "kinetic_energy": "Na 75%"}, {"frequency_cm-1": 169, "symmetry": "Ag", "relative_intensity": null, "raman_active": true, "kinetic_energy": "Na 48%, O 29%"}, {"frequency_cm-1": 169, "symmetry": "Bg", "relative_intensity": null, "raman_active": true, "kinetic_energy": "Ni 56%, O 18%"}, {"frequency_cm-1": 178, "symmetry": "Au (∥ b)", "relative_intensity": 0, "raman_active": false, "kinetic_energy": "Na 70%"}, {"frequency_cm-1": 182, "symmetry": "Ag", "relative_intensity": null, "raman_active": true, "kinetic_energy": "Ni 46%, O 30%"}, {"frequency_cm-1": 185, "symmetry": "Bg", "relative_intensity": null, "raman_active": true, "kinetic_energy": "Na 76%"}, {"frequency_cm-1": 188, "symmetry": "Bu (⊥ b)", "relative_intensity": 9, "raman_active": false, "kinetic_energy": "O 41%, Na 31%, Ni 20%"}, {"frequency_cm-1": 195, "symmetry": "Bg", "relative_intensity": null, "raman_active": true, "kinetic_energy": "O 46%, P 19%, Ni 19%", "motion": "shifts PO₄ groups"}, {"frequency_cm-1": 198, "symmetry": "Ag", "relative_intensity": null, "raman_active": true, "kinetic_energy": "F 33%, O 30%"}, {"frequency_cm-1": 200, "symmetry": "Au (∥ b)", "relative_intensity": 0, "raman_active": false, "kinetic_energy": "Na 70%"}, {"frequency_cm-1": 203, "symmetry": "Bu (⊥ b)", "relative_intensity": 4, "raman_active": false, "kinetic_energy": "O 33%, Ni 29%, Na 18%"}, {"frequency_cm-1": 207, "symmetry": "Ag", "relative_intensity": null, "raman_active": true, "kinetic_energy": "Na 64%"}, {"frequency_cm-1": 211, "symmetry": "Au (∥ b)", "relative_intensity": 0, "raman_active": false, "kinetic_energy": "O 47%, Ni 44%"}, {"frequency_cm-1": 213, "symmetry": "Bu (⊥ b)", "relative_intensity": 2, "raman_active": false, "kinetic_energy": "F 60%, O 19%"}, {"frequency_cm-1": 222, "symmetry": "Bg", "relative_intensity": null, "raman_active": true, "kinetic_energy": "Na 36%, O 27%"}, {"frequency_cm-1": 226, "symmetry": "Bg", "relative_intensity": null, "raman_active": true, "kinetic_energy": "O 42%, Ni 25%"}, {"frequency_cm-1": 234, "symmetry": "Ag", "relative_intensity": null, "raman_active": true, "kinetic_energy": "O 48%, F 26%"}, {"frequency_cm-1": 235, "symmetry": "Bu (⊥ b)", "relative_intensity": 8, "raman_active": false, "kinetic_energy": "Ni 34%, O 33%, Na 15%"}, {"frequency_cm-1": 236, "symmetry": "Au (∥ b)", "relative_intensity": 0, "raman_active": false, "kinetic_energy": "F 46%, O 22%, Ni 16%"}, {"frequency_cm-1": 245, "symmetry": "Ag", "relative_intensity": null, "raman_active": true, "kinetic_energy": "O 36%, F 23%, Ni 20%"}, {"frequency_cm-1": 245, "symmetry": "Bg", "relative_intensity": null, "raman_active": true, "kinetic_energy": "Ni 65%, O 18%"}, {"frequency_cm-1": 247, "symmetry": "Bu (⊥ b)", "relative_intensity": 2, "raman_active": false, "kinetic_energy": "O 45%, Ni 21%, P 17%"}, {"frequency_cm-1": 252, "symmetry": "Au (∥ b)", "relative_intensity": 4, "raman_active": false, "kinetic_energy": "O 54%, Ni 31%"}, {"frequency_cm-1": 257, "symmetry": "Bu (⊥ b)", "relative_intensity": 1, "raman_active": false, "kinetic_energy": "O 42%, Na 27%, Ni 22%"}, {"frequency_cm-1": 260, "symmetry": "Au (∥ b)", "relative_intensity": 10, "raman_active": false, "kinetic_energy": "O 32%, Ni 27%, Li 16%"}, {"frequency_cm-1": 265, "symmetry": "Bg", "relative_intensity": null, "raman_active": true, "kinetic_energy": "O 39%"}, {"frequency_cm-1": 280, "symmetry": "Bg", "relative_intensity": null, "raman_active": true, "kinetic_energy": "F 54%, O 22%"}, {"frequency_cm-1": 287, "symmetry": "Ag", "relative_intensity": null, "raman_active": true, "kinetic_energy": "O 44%, Ni 32%"}, {"frequency_cm-1": 288, "symmetry": "Au (∥ b)", "relative_intensity": 18, "raman_active": false, "kinetic_energy": "Ni 45%, O 23%, F 23%"}, {"frequency_cm-1": 288, "symmetry": "Bu (⊥ b)", "relative_intensity": 5, "raman_active": false, "kinetic_energy": "F 44%, O 37%"}, {"frequency_cm-1": 306, "symmetry": "Bu (⊥ b)", "relative_intensity": 3, "raman_active": false, "kinetic_energy": "Ni 41%, O 27%, F 16%"}, {"frequency_cm-1": 308, "symmetry": "Ag", "relative_intensity": null, "raman_active": true, "kinetic_energy": "F 51%, Li 21%, Ni 15%", "motion": "stretches Ni–F"}, {"frequency_cm-1": 313, "symmetry": "Au (∥ b)", "relative_intensity": 4, "raman_active": false, "kinetic_energy": "Li 34%, O 31%, F 17%"}, {"frequency_cm-1": 317, "symmetry": "Bg", "relative_intensity": null, "raman_active": true, "kinetic_energy": "Li 63%, O 18%"}, {"frequency_cm-1": 319, "symmetry": "Ag", "relative_intensity": null, "raman_active": true, "kinetic_energy": "Li 55%, F 20%"}, {"frequency_cm-1": 320, "symmetry": "Bu (⊥ b)", "relative_intensity": 19, "raman_active": false, "kinetic_energy": "Li 32%, O 32%, F 22%"}, {"frequency_cm-1": 333, "symmetry": "Bu (⊥ b)", "relative_intensity": 6, "raman_active": false, "kinetic_energy": "O 41%, Li 29%, F 25%"}, {"frequency_cm-1": 345, "symmetry": "Bg", "relative_intensity": null, "raman_active": true, "kinetic_energy": "Li 47%, O 28%, F 20%"}, {"frequency_cm-1": 346, "symmetry": "Au (∥ b)", "relative_intensity": 0, "raman_active": false, "kinetic_energy": "F 38%, O 36%"}, {"frequency_cm-1": 349, "symmetry": "Ag", "relative_intensity": null, "raman_active": true, "kinetic_energy": "O 71%, Ni 17%", "motion": "turns PO₄ groups"}, {"frequency_cm-1": 355, "symmetry": "Bg", "relative_intensity": null, "raman_active": true, "kinetic_energy": "O 46%, Ni 24%, F 16%"}, {"frequency_cm-1": 356, "symmetry": "Au (∥ b)", "relative_intensity": 7, "raman_active": false, "kinetic_energy": "O 49%, Li 29%, F 17%"}, {"frequency_cm-1": 377, "symmetry": "Bg", "relative_intensity": null, "raman_active": true, "kinetic_energy": "Li 35%, F 31%, O 25%"}, {"frequency_cm-1": 380, "symmetry": "Bu (⊥ b)", "relative_intensity": 35, "raman_active": false, "kinetic_energy": "F 52%, Ni 19%", "motion": "stretches Ni–F"}, {"frequency_cm-1": 381, "symmetry": "Ag", "relative_intensity": null, "raman_active": true, "kinetic_energy": "Li 43%, F 28%, O 25%"}, {"frequency_cm-1": 385, "symmetry": "Au (∥ b)", "relative_intensity": 12, "raman_active": false, "kinetic_energy": "Li 80%"}, {"frequency_cm-1": 385, "symmetry": "Ag", "relative_intensity": null, "raman_active": true, "kinetic_energy": "F 49%, Ni 15%, Li 15%", "motion": "stretches Ni–F"}, {"frequency_cm-1": 393, "symmetry": "Bu (⊥ b)", "relative_intensity": 19, "raman_active": false, "kinetic_energy": "Li 55%, O 33%"}, {"frequency_cm-1": 402, "symmetry": "Au (∥ b)", "relative_intensity": 2, "raman_active": false, "kinetic_energy": "F 78%", "motion": "stretches Ni–F"}, {"frequency_cm-1": 417, "symmetry": "Bg", "relative_intensity": null, "raman_active": true, "kinetic_energy": "F 70%, O 21%", "motion": "stretches Ni–F"}, {"frequency_cm-1": 441, "symmetry": "Bu (⊥ b)", "relative_intensity": 9, "raman_active": false, "kinetic_energy": "O 63%, Li 28%", "motion": "bends PO₄ groups"}, {"frequency_cm-1": 443, "symmetry": "Ag", "relative_intensity": null, "raman_active": true, "kinetic_energy": "O 63%, Li 31%", "motion": "bends PO₄ groups"}, {"frequency_cm-1": 449, "symmetry": "Au (∥ b)", "relative_intensity": 0, "raman_active": false, "kinetic_energy": "O 72%", "motion": "bends PO₄ groups"}, {"frequency_cm-1": 455, "symmetry": "Bg", "relative_intensity": null, "raman_active": true, "kinetic_energy": "O 65%, Li 21%", "motion": "bends PO₄ groups"}, {"frequency_cm-1": 473, "symmetry": "Au (∥ b)", "relative_intensity": 4, "raman_active": false, "kinetic_energy": "O 83%", "motion": "bends PO₄ groups"}, {"frequency_cm-1": 476, "symmetry": "Bg", "relative_intensity": null, "raman_active": true, "kinetic_energy": "O 64%, Li 27%", "motion": "bends PO₄ groups"}, {"frequency_cm-1": 477, "symmetry": "Bu (⊥ b)", "relative_intensity": 4, "raman_active": false, "kinetic_energy": "O 88%", "motion": "bends PO₄ groups"}, {"frequency_cm-1": 479, "symmetry": "Ag", "relative_intensity": null, "raman_active": true, "kinetic_energy": "O 60%, Li 32%", "motion": "bends PO₄ groups"}, {"frequency_cm-1": 486, "symmetry": "Au (∥ b)", "relative_intensity": 10, "raman_active": false, "kinetic_energy": "Li 73%, O 16%"}, {"frequency_cm-1": 490, "symmetry": "Ag", "relative_intensity": null, "raman_active": true, "kinetic_energy": "Li 53%, O 39%"}, {"frequency_cm-1": 490, "symmetry": "Bg", "relative_intensity": null, "raman_active": true, "kinetic_energy": "Li 50%, O 39%"}, {"frequency_cm-1": 497, "symmetry": "Bu (⊥ b)", "relative_intensity": 15, "raman_active": false, "kinetic_energy": "Li 86%"}, {"frequency_cm-1": 553, "symmetry": "Au (∥ b)", "relative_intensity": 4, "raman_active": false, "kinetic_energy": "O 71%, P 24%", "motion": "bends PO₄ groups"}, {"frequency_cm-1": 559, "symmetry": "Bu (⊥ b)", "relative_intensity": 10, "raman_active": false, "kinetic_energy": "O 71%, P 25%", "motion": "bends PO₄ groups"}, {"frequency_cm-1": 582, "symmetry": "Bg", "relative_intensity": null, "raman_active": true, "kinetic_energy": "O 73%, P 16%", "motion": "bends PO₄ groups"}, {"frequency_cm-1": 587, "symmetry": "Ag", "relative_intensity": null, "raman_active": true, "kinetic_energy": "O 75%, P 16%", "motion": "bends PO₄ groups"}, {"frequency_cm-1": 592, "symmetry": "Au (∥ b)", "relative_intensity": 7, "raman_active": false, "kinetic_energy": "O 70%, P 28%", "motion": "bends PO₄ groups"}, {"frequency_cm-1": 595, "symmetry": "Bu (⊥ b)", "relative_intensity": 18, "raman_active": false, "kinetic_energy": "O 73%, P 25%", "motion": "bends PO₄ groups"}, {"frequency_cm-1": 600, "symmetry": "Ag", "relative_intensity": null, "raman_active": true, "kinetic_energy": "O 73%, P 25%", "motion": "bends PO₄ groups"}, {"frequency_cm-1": 603, "symmetry": "Au (∥ b)", "relative_intensity": 6, "raman_active": false, "kinetic_energy": "O 75%, P 23%", "motion": "bends PO₄ groups"}, {"frequency_cm-1": 606, "symmetry": "Bg", "relative_intensity": null, "raman_active": true, "kinetic_energy": "O 72%, P 24%", "motion": "bends PO₄ groups"}, {"frequency_cm-1": 614, "symmetry": "Ag", "relative_intensity": null, "raman_active": true, "kinetic_energy": "O 77%, P 19%", "motion": "bends PO₄ groups"}, {"frequency_cm-1": 614, "symmetry": "Bu (⊥ b)", "relative_intensity": 4, "raman_active": false, "kinetic_energy": "O 81%, P 16%", "motion": "bends PO₄ groups"}, {"frequency_cm-1": 624, "symmetry": "Bg", "relative_intensity": null, "raman_active": true, "kinetic_energy": "O 75%, P 17%", "motion": "bends PO₄ groups"}, {"frequency_cm-1": 950, "symmetry": "Au (∥ b)", "relative_intensity": 0, "raman_active": false, "kinetic_energy": "O 95%", "motion": "stretches P–O"}, {"frequency_cm-1": 951, "symmetry": "Ag", "relative_intensity": null, "raman_active": true, "kinetic_energy": "O 90%", "motion": "stretches P–O"}, {"frequency_cm-1": 951, "symmetry": "Bg", "relative_intensity": null, "raman_active": true, "kinetic_energy": "O 92%", "motion": "stretches P–O"}, {"frequency_cm-1": 952, "symmetry": "Bu (⊥ b)", "relative_intensity": 17, "raman_active": false, "kinetic_energy": "O 93%", "motion": "stretches P–O"}, {"frequency_cm-1": 999, "symmetry": "Bu (⊥ b)", "relative_intensity": 100, "raman_active": false, "kinetic_energy": "O 65%, P 35%", "motion": "stretches P–O antisymmetrically"}, {"frequency_cm-1": 1009, "symmetry": "Au (∥ b)", "relative_intensity": 31, "raman_active": false, "kinetic_energy": "O 62%, P 38%", "motion": "stretches P–O antisymmetrically"}, {"frequency_cm-1": 1009, "symmetry": "Ag", "relative_intensity": null, "raman_active": true, "kinetic_energy": "O 67%, P 32%", "motion": "stretches P–O antisymmetrically"}, {"frequency_cm-1": 1016, "symmetry": "Bg", "relative_intensity": null, "raman_active": true, "kinetic_energy": "O 63%, P 37%", "motion": "stretches P–O antisymmetrically"}, {"frequency_cm-1": 1026, "symmetry": "Ag", "relative_intensity": null, "raman_active": true, "kinetic_energy": "O 58%, P 42%", "motion": "stretches P–O antisymmetrically"}, {"frequency_cm-1": 1028, "symmetry": "Bg", "relative_intensity": null, "raman_active": true, "kinetic_energy": "O 60%, P 39%", "motion": "stretches P–O antisymmetrically"}, {"frequency_cm-1": 1031, "symmetry": "Au (∥ b)", "relative_intensity": 56, "raman_active": false, "kinetic_energy": "O 61%, P 39%", "motion": "stretches P–O antisymmetrically"}, {"frequency_cm-1": 1073, "symmetry": "Bg", "relative_intensity": null, "raman_active": true, "kinetic_energy": "O 58%, P 42%", "motion": "stretches P–O antisymmetrically"}, {"frequency_cm-1": 1078, "symmetry": "Au (∥ b)", "relative_intensity": 35, "raman_active": false, "kinetic_energy": "O 59%, P 41%", "motion": "stretches P–O antisymmetrically"}, {"frequency_cm-1": 1080, "symmetry": "Bu (⊥ b)", "relative_intensity": 97, "raman_active": false, "kinetic_energy": "O 59%, P 40%", "motion": "stretches P–O antisymmetrically"}, {"frequency_cm-1": 1096, "symmetry": "Ag", "relative_intensity": null, "raman_active": true, "kinetic_energy": "O 57%, P 43%", "motion": "stretches P–O antisymmetrically"}, {"frequency_cm-1": 1133, "symmetry": "Bu (⊥ b)", "relative_intensity": 9, "raman_active": false, "kinetic_energy": "O 58%, P 41%", "motion": "stretches P–O antisymmetrically"}]}, "ground_state": {"method": "r²SCAN+U", "program": "dft", "energy_above_hull_meV_per_atom": 0, "magnetic_order": "ferromagnetic", "kind_of_order_is_decided_in_this_method": false}, "notes_on_the_results": {"notes": ["The second strongest line, at 1080 cm⁻¹, is 97% as strong as the strongest, so a small error could make them change places.", "The Born charges, as means over directions and each element's atoms, are 1.13 for Na, 1.11 for Li, 2.08 for Ni, 3.35 for P, −1.63 for O and −1.15 for F. A line's dipole needn't follow from the mean Born charges, since their principal values run from −2.57 to −0.97 for O.", "The remaining notes are on the crystal's structure and ground state.", "The magnetic order is undecided, since the lowest states are too close to rank with confidence.", "The gap depends on the order: in r²SCAN+U and on the same k-points, another state, with opposed spins and no net moment, has a gap that is 0.07 eV wider."]}, "run_times": {"this_property": ["r²SCAN+U finite-difference Γ-point phonons with their ground state (36 atoms, 24 k-points, spin-polarised): 11 min on 16 vCPUs (AMD EPYC).", "r²SCAN+U single point with Berry-phase polarisation, 55 runs (36 atoms, 40 k-points, spin-polarised): 20 to 41 s each on 16 vCPUs, summing to 27 min.", "HSE06 single point (36 atoms, 6 k-points, spin-polarised): 30 s on 16 vCPUs (AMD EPYC).", "HSE06 DFPT permittivity and Born charges with their ground state (36 atoms, 6 k-points, further k-points of its own for the field's response, spin-polarised): 7.7 min on 16 vCPUs (AMD EPYC).", "Together these used 12 vCPU-hours."]}}